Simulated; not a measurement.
{"formula": "TlAgOsCl6", "space_group": "C2", "property": "electric field gradients and quadrupole couplings", "method": {"name": "r²SCAN+rVV10", "program": "dft", "known_error": "In our tests on 74 crystals, none a known magnet or with a U, 83 quadrupole couplings lay typically 10% from the measured ones, but small ones can be far off, and in four salts with nearly degenerate d orbitals Fe's Mössbauer splittings were mostly 1.6 to 3 times too large."}, "notes": ["The gradients are for atoms at rest. Vzz is the tensor's principal value of largest size. A coupling is the size of eQVzz/h, for the isotope's tabulated quadrupole moment Q (Stone, IAEA, INDC(NDS)-0833, 2021). A site's number counts its element's sites in the structure's order. The gradients are calculated with harder PAW data than usual, which can change the gradients at elements other than Os by about a tenth.", "Spin–orbit coupling is left out, which can move the gradients at and beside Tl and Os. In our tests it moved some heavy elements' by next to nothing, and Bi's in Bi₂Se₃ by over half.", "The gradients are those of the magnetic state, whose order, uneven filling of the orbitals or slight distortion can give a site a gradient or an asymmetry that the structure's symmetry forbids. Where it makes a site's atoms differ, the largest is given. An NQR line leaves out the hyperfine field of that order, which would split it.", "The remaining notes are on the crystal's structure and ground state.", "Without a U, the gap in r²SCAN+rVV10 of a compound with moments on an open d shell can be several times too narrow.", "The magnetic orders were compared without spin–orbit coupling, which is strong on Os, and can change which is lowest.", "r²SCAN+rVV10 can choose the wrong magnetic order, or give one to a crystal that really has none."], "caution": "The crystal's structure or ground state is in some doubt; see the notes after the results.", "values": {"sites": {"Tl": {"Vzz_1e21_V_per_m2": 5.49, "asymmetry": 0.28}, "Ag": {"Vzz_1e21_V_per_m2": -6.89, "asymmetry": 0.6}, "Cl1": {"Vzz_1e21_V_per_m2": 17.0, "asymmetry": 0.41, "isotope": "35Cl", "quadrupole_coupling_size_MHz": 33.5, "highest_NQR_line_MHz": 17.2}, "Cl2": {"Vzz_1e21_V_per_m2": 15.8, "asymmetry": 0.3, "isotope": "35Cl", "quadrupole_coupling_size_MHz": 31.3, "highest_NQR_line_MHz": 15.9}, "Cl3": {"Vzz_1e21_V_per_m2": 16.8, "asymmetry": 0.3, "isotope": "35Cl", "quadrupole_coupling_size_MHz": 33.2, "highest_NQR_line_MHz": 16.8}}}, "structure": {"cell": {"a": 7.227, "b": 10.62, "c": 6.337, "beta": 94.36}, "sites": [["Tl", "2a", 0, 0, 0], ["Ag", "2b", 0, 0.7212, 0.5], ["Os", "2b", 0, 0.3442, 0.5], ["Cl", "4c", 0.1434, 0.5037, 0.7042], ["Cl", "4c", 0.1685, 0.1952, 0.7048], ["Cl", "4c", 0.2373, 0.3363, 0.2664]], "relaxed_in": "r²SCAN+rVV10", "starting_structure": "a calculated one from the Alexandria database"}, "ground_state": {"method": "r²SCAN+rVV10", "program": "dft", "energy_above_hull_meV_per_atom": 69, "magnetic_order": "antiferromagnetic"}, "notes_on_the_results": {"notes": ["By Löwdin's projections, Os's d orbitals hold 6.38 electrons, and dxy + dx²−y² − (dxz + dyz)/2 − dz² is +0.53, with z along the axis of Vzz. These counts move charge from anions to cations, so they compare only between sites with like neighbours, and to about 0.03 electron. A positive imbalance makes Vzz more positive, but uneven p orbitals, which aren't counted, often outweigh it.", "The remaining notes are on the crystal's structure and ground state.", "The crystal's relaxation began in space group P312 with 9 atoms in the primitive cell, and didn't keep that symmetry.", "Against the structure on which the magnetic orders were first compared, the lowest one's relaxation strains the crystal by up to 9.4% and shifts atoms by up to 0.46 Å."]}, "run_times": {"this_property": ["r²SCAN+rVV10 single point with electric field gradients (18 atoms, 256 k-points, spin-polarised, 800 eV cutoff): 12 min on 16 vCPUs (Intel Xeon).", "r²SCAN+rVV10 single point (18 atoms, 256 k-points, spin-polarised): 3.3 min on 16 vCPUs (Intel Xeon).", "Together these used 4.0 vCPU-hours."]}}